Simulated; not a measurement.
{"material": "Tl on F-terminated diamond(111)", "family": "contacts to diamond", "design": {"semiconductor": "diamond", "face": "(111)", "contact": "Tl", "termination": "F"}, "name": "Tl on F-terminated diamond(111)", "semiconductor": "diamond", "semiconductor_face": "(111)", "contact": "Tl", "contact_structure": "hcp", "contact_space_group": "P6_3/mmc", "spin": "none, so any magnetic order is left out", "terminating_element": "F", "segregated_element": null, "method": "Periodic cells of alternating semiconductor and contact, each with two interfaces and its own orientation of the contact, which takes the strain. The learned potential PET-MAD chose each cell's endings and arrangement. Our DFT code then relaxed all but the semiconductor's middle in r²SCAN (PAW, 480 eV). A barrier joins r²SCAN's Fermi level to the bulk's HSE06 band edges through the electrostatic potential in that middle, with spin–orbit coupling in the valence edge. It and the interface energy are means of the cell's two interfaces. The interface energy is against the bulk semiconductor and the strained contact, whose strain energy is the learned potential's, at the chemical potentials given, which are in the middle of any range that is left free, and against the pure element for any added atoms. That with no reservoir has each cell at the potentials that favour it least, of those that the two crystals allow. A relaxation has settled once its forces are under 0.12 eV/Å and the next step promises under 0.03 eV, or once they are under 0.35 eV/Å and two steps have gained under 0.03 eV.", "check_against_measurements": {"summary": "This method failed its comparison with measurements on such contacts. Against published hole barriers of 38 contacts on bare or terminated diamond, it was 0.62 eV off (root mean square), and 0.31 eV too high on average. The difference between two contacts or terminations was 0.66 eV off, which ties with the 0.67 eV of predicting none. Compounds and interface energies are unchecked. That comparison came before terminated faces were made to keep their order, and a rerun of most of those cases was no better. The calculated gap is 5.30 eV, against a measured 5.47 (as quoted by Baumann and Nemanich, Journal of Applied Physics 83, 2072, 1998). So these values are this method's, and aren't known to be a real contact's.", "properties": {}}, "notes": ["the interface energy includes the added atoms' binding, against their own gas or crystal, so it can be negative", "every interface is clean and at 0 K; the search lets the outer 3 to 4 Å of each crystal mix, which for a reactive metal can take up most or all of the contact, as that may be only 11 Å thick", "the search is short and can miss the lowest arrangement, and the barriers have no image lowering or band bending", "the k-mesh is shifted to leave out the zone's centre, so states at a band's very edge aren't sampled; a negative barrier means that the Fermi level lies in the band, and its size is rough", "VASP supplied the band edges' small steps from the k-mesh to the true extrema, and the spin–orbit shift", "each face has one terminating atom for each of its outer atoms, and the search favoured arrangements that keep that layer on it under the contact"], "caution": "Some of these results are doubtful; see the notes after them.", "electron_barrier_eV": 0.26, "hole_barrier_eV": 5.04, "hse06_band_gap_eV": 5.3, "interface_energy_J_per_m2": -5.38, "interface_energy_with_no_reservoir_J_per_m2": -5.38, "values_are": "means over the cells", "cells_without_a_result": 0, "barrier_standard_error_eV": 0.13, "barrier_standard_error_is": "from the 0.23 eV by which such a contact's cells usually scatter", "chemical_potentials_against_the_elements_eV": {"C": 0.0, "Tl": 0.0}, "cells": [{"contact_face": "(10-10)", "contact_strains_percent": [3.5, -5.8], "area_angstrom2": 38.4, "formula": "C140F14Tl20", "electron_barrier_eV": 0.27, "hole_barrier_eV": 5.02, "interface_energy_J_per_m2": -5.37, "k_mesh": [6, 6, 1], "largest_force_eV_per_angstrom": 0.115, "relaxation_settled": true, "thickest_mixed_layer_angstrom": 0.0, "contact_atoms": 20, "contact_atoms_over_3.6_angstrom_from_the_semiconductors": 20, "structure_from_the_learned_potential": {"lattice_angstrom": [[-1.259, 6.541, 0.0], [-5.035, -4.361, 0.0], [-0.763, -0.399, 39.631]], "species": ["Tl", "Tl", "Tl", "Tl", "Tl", "Tl", "F", "F", "F", "F", "F", "F", "F", "C", "C", "C", "C", "C", "C", "C", "C", "C", "C", "C", "C", "C", "C", "C", "C", "C", "C", "C", "C", "C", "C", "C", "C", "C", "C", "C", "C", "C", "C", "C", "C", "C", "C", "C", "C", "C", "C", "C", "C", "C", "C", "C", "C", "C", "C", "C", "C", "C", "C", "C", "C", "C", "C", "C", "C", "C", "C", "C", "C", "C", "C", "C", "C", "C", "C", "C", "C", "C", "C", "C", "C", "C", "C", "C", "C", "C", "C", "C", "C", "C", "C", "C", "C", "C", "C", "C", "C", "C", "C", "C", "C", "C", "C", "C", "C", "C", "C", "C", "C", "C", "C", "C", "C", "C", "C", "C", "C", "C", "C", "C", "C", "C", "C", "C", "C", "C", "C", "C", "C", "C", "C", "C", "C", "C", "C", "C", "C", "C", "C", "C", "C", "C", "C", "C", "C", "C", "C", "C", "C", "F", "F", "F", "F", "F", "F", "F", "Tl", "Tl", "Tl", "Tl", "Tl", "Tl", "Tl", "Tl", "Tl", "Tl", "Tl", "Tl", "Tl", "Tl"], "cartesian_positions_angstrom": [[-2.913, 3.516, -15.546], [-5.437, 1.34, -15.531], [-3.14, -1.435, -12.908], [-0.654, 0.748, -12.892], [-1.222, 3.996, -12.426], [-3.765, 1.837, -12.416], [-5.031, -1.454, -9.841], [-2.524, 2.912, -9.846], [-1.263, 5.097, -9.838], [-1.258, 0.728, -9.844], [-5.025, 2.913, -9.844], [-2.509, -1.459, -9.846], [-3.782, 0.731, -9.835], [-5.034, -1.455, -8.454], [-2.517, 2.908, -8.455], [-1.26, 5.088, -8.449], [-3.778, 0.728, -8.45], [-1.258, 0.724, -8.458], [-5.033, 2.906, -8.458], [-2.515, -1.455, -8.461], [-1.259, 3.633, -7.965], [-2.518, 1.452, -7.964], [-5.034, -2.911, -7.966], [-3.774, -0.727, -7.962], [-5.037, 1.453, -7.962], [-1.26, -0.729, -7.96], [-3.776, 3.633, -7.966], [-5.036, -2.908, -6.419], [-1.257, 3.633, -6.418], [-3.776, 3.634, -6.419], [-5.035, 1.453, -6.417], [-3.776, -0.729, -6.416], [-1.259, -0.728, -6.415], [-2.518, 1.451, -6.417], [-1.259, 2.178, -5.906], [-2.517, -0.002, -5.907], [-3.776, -2.182, -5.906], [-5.034, -4.361, -5.906], [-2.517, 4.36, -5.907], [-3.776, 2.18, -5.905], [-5.032, -0.001, -5.903], [-2.517, 4.361, -4.365], [-1.26, 2.18, -4.361], [-5.036, -4.36, -4.363], [-2.518, -0.002, -4.363], [-5.034, -0.003, -4.36], [-3.775, -2.183, -4.363], [-3.775, 2.179, -4.36], [-5.034, -1.458, -3.85], [-1.257, 5.088, -3.849], [-3.776, 0.725, -3.849], [-5.035, 2.906, -3.851], [-1.259, 0.725, -3.85], [-2.518, 2.908, -3.849], [-2.518, -1.456, -3.85], [-5.036, -1.454, -2.313], [-1.259, 5.088, -2.313], [-3.777, 0.727, -2.313], [-5.036, 2.907, -2.313], [-1.259, 0.727, -2.313], [-2.518, 2.907, -2.313], [-2.518, -1.454, -2.313], [-3.777, -0.727, -1.799], [-5.036, 1.454, -1.799], [-2.518, 1.454, -1.799], [-3.777, 3.634, -1.799], [-5.036, -2.907, -1.799], [-1.259, 3.634, -1.799], [-1.259, -0.727, -1.799], [-3.777, -0.727, -0.257], [-5.036, 1.454, -0.257], [-2.518, 1.454, -0.257], [-3.777, 3.634, -0.257], [-5.036, -2.907, -0.257], [-1.259, 3.634, -0.257], [-1.259, -0.727, -0.257], [-2.518, 0.0, 0.257], [-3.777, 2.18, 0.257], [-1.259, 2.18, 0.257], [-2.518, 4.361, 0.257], [-3.777, -2.18, 0.257], [-5.036, 0.0, 0.257], [-1.259, 6.541, 0.257], [-2.518, 0.0, 1.799], [-3.777, 2.18, 1.799], [-1.259, 2.18, 1.799], [-2.518, 4.361, 1.799], [-3.777, -2.18, 1.799], [-5.036, 0.0, 1.799], [-1.259, 6.541, 1.799], [-1.259, 0.727, 2.313], [-2.518, 2.907, 2.313], [-5.036, -1.454, 2.313], [-1.259, 5.088, 2.313], [-2.518, -1.454, 2.313], [-3.777, 0.727, 2.313], [-5.036, 2.907, 2.313], [-1.259, 0.725, 3.849], [-2.515, 2.91, 3.851], [-5.034, -1.453, 3.851], [-1.256, 5.087, 3.85], [-2.518, -1.454, 3.848], [-3.776, 0.728, 3.85], [-5.035, 2.906, 3.85], [-1.258, -0.729, 4.358], [-2.516, 1.454, 4.359], [-3.775, -0.726, 4.36], [-5.035, -2.908, 4.36], [-1.256, 3.635, 4.361], [-3.776, 3.635, 4.361], [-5.034, 1.453, 4.363], [-2.515, 1.453, 5.901], [-5.034, -2.906, 5.902], [-1.259, -0.726, 5.9], [-3.776, -0.725, 5.901], [-3.776, 3.634, 5.902], [-1.259, 3.634, 5.902], [-5.035, 1.453, 5.905], [-1.257, 2.18, 6.415], [-5.035, -0.002, 6.416], [-3.775, -2.18, 6.414], [-3.774, 2.181, 6.411], [-2.517, -0.0, 6.414], [-2.518, 4.361, 6.413], [-6.294, 2.181, 6.414], [-1.26, 2.179, 7.954], [-5.038, 0.0, 7.954], [-3.776, -2.18, 7.954], [-2.52, -0.001, 7.952], [-2.518, 4.362, 7.953], [-3.778, 2.182, 7.951], [-0.002, 0.001, 7.954], [-5.037, -1.454, 8.464], [-1.26, 5.088, 8.464], [-3.778, 0.728, 8.465], [-2.518, -1.454, 8.466], [-1.262, 0.726, 8.465], [-2.518, 2.907, 8.464], [-5.036, 2.907, 8.466], [-5.037, -1.456, 10.013], [-3.78, 0.725, 10.014], [-2.519, -1.456, 10.012], [-1.258, 5.085, 10.011], [-1.261, 0.725, 10.014], [-2.518, 2.907, 10.015], [-5.036, 2.906, 10.017], [-2.52, 1.453, 10.504], [-3.778, -0.729, 10.499], [-1.258, -0.731, 10.496], [-5.037, -2.91, 10.503], [-3.777, 3.634, 10.506], [-5.039, 1.452, 10.51], [-1.259, 3.634, 10.509], [-2.521, 1.461, 11.888], [-3.78, 3.633, 11.891], [-3.773, -0.721, 11.886], [-1.26, 3.642, 11.892], [-5.045, 1.46, 11.896], [-1.258, -0.73, 11.882], [-5.028, -2.911, 11.893], [-1.287, 0.363, 14.447], [-3.779, -1.837, 14.454], [-4.462, 1.462, 14.91], [-1.912, 3.639, 14.928], [-3.001, -0.171, 17.555], [-0.477, 2.007, 17.566], [-1.133, 5.307, 18.094], [-3.647, 3.124, 18.096], [-4.346, -1.182, 20.534], [-1.829, 0.997, 20.534], [-2.458, 4.271, 21.132], [-4.977, 2.09, 21.131], [-0.565, 2.041, 23.573], [-3.088, -0.138, 23.574]]}, "structure_relaxed_in_r2scan": {"lattice_angstrom": [[-1.259, 6.541, 0.0], [-5.035, -4.361, 0.0], [-0.864, -0.195, 40.896]], "species": ["Tl", "Tl", "Tl", "Tl", "Tl", "Tl", "F", "F", "F", "F", "F", "F", "F", "C", "C", "C", "C", "C", "C", "C", "C", "C", "C", "C", "C", "C", "C", "C", "C", "C", "C", "C", "C", "C", "C", "C", "C", "C", "C", "C", "C", "C", "C", "C", "C", "C", "C", "C", "C", "C", "C", "C", "C", "C", "C", "C", "C", "C", "C", "C", "C", "C", "C", "C", "C", "C", "C", "C", "C", "C", "C", "C", "C", "C", "C", "C", "C", "C", "C", "C", "C", "C", "C", "C", "C", "C", "C", "C", "C", "C", "C", "C", "C", "C", "C", "C", "C", "C", "C", "C", "C", "C", "C", "C", "C", "C", "C", "C", "C", "C", "C", "C", "C", "C", "C", "C", "C", "C", "C", "C", "C", "C", "C", "C", "C", "C", "C", "C", "C", "C", "C", "C", "C", "C", "C", "C", "C", "C", "C", "C", "C", "C", "C", "C", "C", "C", "C", "C", "C", "C", "C", "C", "C", "F", "F", "F", "F", "F", "F", "F", "Tl", "Tl", "Tl", "Tl", "Tl", "Tl", "Tl", "Tl", "Tl", "Tl", "Tl", "Tl", "Tl", "Tl"], "cartesian_positions_angstrom": [[-2.712, 3.257, -15.979], [-5.234, 1.097, -15.967], [-3.282, -1.268, -13.904], [-0.701, 0.86, -13.789], [-1.271, 4.124, -13.079], [-3.804, 1.977, -13.077], [-5.035, -1.455, -9.838], [-2.518, 2.907, -9.839], [-1.268, 5.087, -9.837], [-1.262, 0.724, -9.841], [-5.036, 2.908, -9.839], [-2.516, -1.452, -9.842], [-3.772, 0.725, -9.838], [-5.036, -1.452, -8.475], [-2.518, 2.91, -8.474], [-1.259, 5.09, -8.473], [-3.777, 0.729, -8.474], [-1.26, 0.729, -8.478], [-5.037, 2.909, -8.475], [-2.519, -1.451, -8.479], [-1.259, 3.636, -7.972], [-2.518, 1.456, -7.973], [-5.037, -2.906, -7.973], [-3.777, -0.725, -7.974], [-5.036, 1.455, -7.97], [-1.259, -0.725, -7.975], [-3.777, 3.636, -7.974], [-5.036, -2.906, -6.425], [-1.259, 3.635, -6.424], [-3.777, 3.635, -6.425], [-5.036, 1.455, -6.423], [-3.777, -0.726, -6.426], [-1.259, -0.725, -6.427], [-2.518, 1.454, -6.426], [-1.26, 2.18, -5.91], [-2.517, 0.0, -5.911], [-3.777, -2.18, -5.91], [-5.036, -4.36, -5.91], [-2.518, 4.363, -5.911], [-3.776, 2.181, -5.91], [-5.035, 0.0, -5.91], [-2.518, 4.362, -4.368], [-1.26, 2.181, -4.368], [-5.035, -4.36, -4.369], [-2.518, -0.0, -4.369], [-5.036, 0.0, -4.367], [-3.777, -2.18, -4.368], [-3.777, 2.181, -4.368], [-5.035, -1.454, -3.855], [-1.258, 5.088, -3.854], [-3.776, 0.727, -3.855], [-5.035, 2.907, -3.854], [-1.259, 0.726, -3.855], [-2.518, 2.908, -3.854], [-2.518, -1.453, -3.854], [-5.036, -1.454, -2.313], [-1.259, 5.088, -2.313], [-3.777, 0.727, -2.313], [-5.036, 2.907, -2.313], [-1.259, 0.727, -2.313], [-2.518, 2.907, -2.313], [-2.518, -1.454, -2.313], [-3.777, -0.727, -1.799], [-5.036, 1.454, -1.799], [-2.518, 1.454, -1.799], [-3.777, 3.634, -1.799], [-5.036, -2.907, -1.799], [-1.259, 3.634, -1.799], [-1.259, -0.727, -1.799], [-3.777, -0.727, -0.257], [-5.036, 1.454, -0.257], [-2.518, 1.454, -0.257], [-3.777, 3.634, -0.257], [-5.036, -2.907, -0.257], [-1.259, 3.634, -0.257], [-1.259, -0.727, -0.257], [-2.518, 0.0, 0.257], [-3.777, 2.18, 0.257], [-1.259, 2.18, 0.257], [-2.518, 4.361, 0.257], [-3.777, -2.18, 0.257], [-5.036, 0.0, 0.257], [-1.259, 6.541, 0.257], [-2.518, 0.0, 1.799], [-3.777, 2.18, 1.799], [-1.259, 2.18, 1.799], [-2.518, 4.361, 1.799], [-3.777, -2.18, 1.799], [-5.036, 0.0, 1.799], [-1.259, 6.541, 1.799], [-1.259, 0.727, 2.313], [-2.518, 2.907, 2.313], [-5.036, -1.454, 2.313], [-1.259, 5.088, 2.313], [-2.518, -1.454, 2.313], [-3.777, 0.727, 2.313], [-5.036, 2.907, 2.313], [-1.26, 0.727, 3.854], [-2.518, 2.908, 3.855], [-5.036, -1.452, 3.855], [-1.26, 5.088, 3.855], [-2.519, -1.453, 3.854], [-3.777, 0.727, 3.855], [-5.036, 2.908, 3.854], [-1.259, -0.726, 4.368], [-2.518, 1.454, 4.368], [-3.777, -0.726, 4.368], [-5.036, -2.906, 4.367], [-1.259, 3.635, 4.368], [-3.777, 3.635, 4.368], [-5.036, 1.454, 4.368], [-2.517, 1.455, 5.91], [-5.035, -2.905, 5.91], [-1.259, -0.726, 5.91], [-3.776, -0.725, 5.91], [-3.776, 3.636, 5.91], [-1.259, 3.636, 5.91], [-5.035, 1.454, 5.91], [-1.258, 2.182, 6.424], [-5.034, 0.001, 6.425], [-3.775, -2.179, 6.425], [-3.776, 2.182, 6.423], [-2.517, 0.001, 6.425], [-2.517, 4.362, 6.425], [-6.294, 2.182, 6.424], [-1.258, 2.182, 7.966], [-5.035, 0.002, 7.967], [-3.775, -2.178, 7.967], [-2.518, 0.001, 7.967], [-2.517, 4.363, 7.966], [-3.776, 2.182, 7.966], [0.001, 0.002, 7.967], [-5.035, -1.452, 8.48], [-1.258, 5.089, 8.48], [-3.776, 0.728, 8.482], [-2.516, -1.452, 8.483], [-1.258, 0.728, 8.481], [-2.517, 2.909, 8.48], [-5.034, 2.909, 8.481], [-5.036, -1.451, 10.027], [-3.778, 0.729, 10.029], [-2.518, -1.452, 10.031], [-1.26, 5.09, 10.028], [-1.259, 0.728, 10.029], [-2.518, 2.909, 10.028], [-5.036, 2.909, 10.029], [-2.518, 1.455, 10.532], [-3.777, -0.725, 10.53], [-1.258, -0.725, 10.531], [-5.035, -2.905, 10.53], [-3.776, 3.635, 10.533], [-5.037, 1.455, 10.533], [-1.259, 3.637, 10.531], [-2.523, 1.454, 11.896], [-3.777, 3.637, 11.897], [-3.776, -0.722, 11.894], [-1.262, 3.638, 11.894], [-5.038, 1.452, 11.896], [-1.26, -0.728, 11.895], [-5.036, -2.906, 11.895], [-1.368, 0.474, 15.06], [-3.878, -1.73, 15.063], [-4.578, 1.55, 15.657], [-2.127, 3.78, 15.773], [-2.901, -0.259, 17.95], [-0.385, 1.914, 17.956], [-1.08, 5.16, 18.82], [-3.592, 2.968, 18.882], [-4.207, -1.34, 20.878], [-1.687, 0.82, 20.905], [-2.308, 4.124, 21.983], [-4.838, 1.937, 21.951], [-0.482, 1.924, 23.926], [-3.004, -0.247, 23.964]]}}, {"contact_face": "(0001)", "contact_strains_percent": [-5.8, -5.8], "area_angstrom2": 38.4, "formula": "C126F14Tl20", "electron_barrier_eV": 0.27, "hole_barrier_eV": 5.03, "interface_energy_J_per_m2": -5.42, "k_mesh": [6, 6, 1], "largest_force_eV_per_angstrom": 0.279, "relaxation_settled": true, "thickest_mixed_layer_angstrom": 0.0, "contact_atoms": 20, "contact_atoms_over_3.6_angstrom_from_the_semiconductors": 20, "structure_from_the_learned_potential": {"lattice_angstrom": [[-1.259, 6.541, 0.0], [-5.035, -4.361, 0.0], [0.364, -0.903, 37.302]], "species": ["Tl", "Tl", "Tl", "Tl", "Tl", "Tl", "Tl", "Tl", "F", "F", "F", "F", "F", "F", "F", "C", "C", "C", "C", "C", "C", "C", "C", "C", "C", "C", "C", "C", "C", "C", "C", "C", "C", "C", "C", "C", "C", "C", "C", "C", "C", "C", "C", "C", "C", "C", "C", "C", "C", "C", "C", "C", "C", "C", "C", "C", "C", "C", "C", "C", "C", "C", "C", "C", "C", "C", "C", "C", "C", "C", "C", "C", "C", "C", "C", "C", "C", "C", "C", "C", "C", "C", "C", "C", "C", "C", "C", "C", "C", "C", "C", "C", "C", "C", "C", "C", "C", "C", "C", "C", "C", "C", "C", "C", "C", "C", "C", "C", "C", "C", "C", "C", "C", "C", "C", "C", "C", "C", "C", "C", "C", "C", "C", "C", "C", "C", "C", "C", "C", "C", "C", "C", "C", "C", "C", "C", "C", "C", "C", "C", "C", "F", "F", "F", "F", "F", "F", "F", "Tl", "Tl", "Tl", "Tl", "Tl", "Tl", "Tl", "Tl", "Tl", "Tl", "Tl", "Tl"], "cartesian_positions_angstrom": [[-1.636, 0.946, -15.705], [-2.264, 4.223, -15.708], [-4.153, -1.233, -15.735], [-4.78, 2.041, -15.712], [-1.891, 2.59, -12.602], [-3.784, -2.877, -12.591], [-4.393, 0.394, -12.609], [-1.255, -0.691, -12.52], [-1.254, 5.08, -9.842], [-3.766, 0.728, -9.839], [-5.038, -1.441, -9.841], [-5.036, 2.898, -9.836], [-2.52, 2.916, -9.839], [-1.25, 0.734, -9.844], [-2.521, -1.458, -9.84], [-3.776, 0.728, -8.451], [-1.257, 5.086, -8.453], [-5.035, -1.452, -8.455], [-1.259, 0.729, -8.455], [-2.519, 2.907, -8.452], [-5.038, 2.907, -8.449], [-2.516, -1.456, -8.452], [-3.776, -0.728, -7.964], [-1.257, -0.727, -7.966], [-3.778, 3.632, -7.961], [-5.035, 1.452, -7.959], [-5.037, -2.906, -7.963], [-2.517, 1.453, -7.96], [-1.259, 3.633, -7.964], [-3.775, -0.729, -6.416], [-5.035, 1.453, -6.413], [-1.258, -0.727, -6.417], [-2.518, 1.454, -6.413], [-3.775, 3.635, -6.414], [-5.034, -2.909, -6.416], [-1.257, 3.632, -6.417], [-5.034, -0.001, -5.905], [-1.256, 2.179, -5.904], [-2.516, -0.0, -5.904], [-5.035, -4.361, -5.901], [-3.777, 2.182, -5.903], [-3.776, -2.182, -5.901], [-2.514, 4.36, -5.903], [-5.033, -0.004, -4.364], [-1.26, 2.18, -4.364], [0.001, -0.001, -4.361], [-2.518, 0.002, -4.364], [-3.774, -2.179, -4.361], [-3.776, 2.18, -4.362], [-2.514, 4.362, -4.362], [-5.035, -1.457, -3.853], [-1.254, 5.086, -3.853], [-3.777, 0.726, -3.853], [-5.035, 2.908, -3.853], [-1.258, 0.726, -3.854], [-2.517, 2.907, -3.853], [-2.514, -1.452, -3.852], [-5.036, -1.454, -2.313], [-1.259, 5.088, -2.313], [-3.777, 0.727, -2.313], [-5.036, 2.907, -2.313], [-1.259, 0.727, -2.313], [-2.518, 2.907, -2.313], [-2.518, -1.454, -2.313], [-3.777, -0.727, -1.799], [-5.036, 1.454, -1.799], [-2.518, 1.454, -1.799], [-3.777, 3.634, -1.799], [-5.036, -2.907, -1.799], [-1.259, 3.634, -1.799], [-1.259, -0.727, -1.799], [-3.777, -0.727, -0.257], [-5.036, 1.454, -0.257], [-2.518, 1.454, -0.257], [-3.777, 3.634, -0.257], [-5.036, -2.907, -0.257], [-1.259, 3.634, -0.257], [-1.259, -0.727, -0.257], [-2.518, 0.0, 0.257], [-3.777, 2.18, 0.257], [-1.259, 2.18, 0.257], [-2.518, 4.361, 0.257], [-3.777, -2.18, 0.257], [-5.036, 0.0, 0.257], [-1.259, 6.541, 0.257], [-2.518, 0.0, 1.799], [-3.777, 2.18, 1.799], [-1.259, 2.18, 1.799], [-2.518, 4.361, 1.799], [-3.777, -2.18, 1.799], [-5.036, 0.0, 1.799], [-1.259, 6.541, 1.799], [-1.259, 0.727, 2.313], [-2.518, 2.907, 2.313], [-5.036, -1.454, 2.313], [-1.259, 5.088, 2.313], [-2.518, -1.454, 2.313], [-3.777, 0.727, 2.313], [-5.036, 2.907, 2.313], [-1.261, 0.728, 3.854], [-2.516, 2.908, 3.852], [-5.036, -1.451, 3.852], [-1.26, 5.09, 3.854], [-2.519, -1.453, 3.852], [-3.776, 0.729, 3.852], [-5.037, 2.909, 3.852], [-1.262, -0.726, 4.368], [-5.035, 1.455, 4.364], [-1.258, 3.637, 4.367], [-3.777, 3.634, 4.365], [-3.777, -0.725, 4.366], [-5.037, -2.905, 4.367], [-2.519, 1.455, 4.369], [-1.261, -0.725, 5.91], [-1.261, 3.638, 5.908], [-5.038, 1.456, 5.905], [-2.517, 1.455, 5.91], [-5.036, -2.906, 5.908], [-3.779, 3.634, 5.907], [-3.779, -0.727, 5.907], [-2.522, 4.362, 6.421], [-1.257, 2.184, 6.42], [-3.777, -2.18, 6.422], [-0.002, 0.002, 6.423], [-5.036, 0.002, 6.421], [-3.778, 2.18, 6.421], [-2.521, -0.0, 6.422], [-2.52, 4.358, 7.969], [-0.006, -0.002, 7.971], [-3.78, -2.184, 7.968], [-5.036, 0.001, 7.969], [-2.522, -0.004, 7.971], [-3.777, 2.184, 7.97], [-1.258, 2.179, 7.968], [-2.521, -1.459, 8.459], [-5.036, -1.453, 8.459], [-5.04, 2.904, 8.46], [-1.262, 5.086, 8.462], [-2.516, 2.906, 8.462], [-1.264, 0.726, 8.461], [-3.778, 0.73, 8.459], [-1.258, 5.09, 9.849], [-5.031, -1.446, 9.847], [-1.264, 0.724, 9.849], [-2.514, 2.912, 9.85], [-2.522, -1.472, 9.847], [-5.042, 2.906, 9.848], [-3.773, 0.736, 9.847], [-3.792, 2.885, 12.537], [-0.641, 1.799, 12.54], [-3.159, -0.389, 12.541], [-1.27, 5.067, 12.733], [-2.451, 1.542, 15.646], [-5.597, 2.638, 15.711], [-4.963, -0.642, 15.721], [-3.087, 4.81, 15.721], [-3.094, -0.308, 18.643], [-0.585, 1.867, 18.638], [-3.721, 2.954, 18.636], [-1.207, 5.14, 18.66]]}, "structure_relaxed_in_r2scan": {"lattice_angstrom": [[-1.259, 6.541, 0.0], [-5.035, -4.361, 0.0], [0.139, -1.066, 38.19]], "species": ["Tl", "Tl", "Tl", "Tl", "Tl", "Tl", "Tl", "Tl", "F", "F", "F", "F", "F", "F", "F", "C", "C", "C", "C", "C", "C", "C", "C", "C", "C", "C", "C", "C", "C", "C", "C", "C", "C", "C", "C", "C", "C", "C", "C", "C", "C", "C", "C", "C", "C", "C", "C", "C", "C", "C", "C", "C", "C", "C", "C", "C", "C", "C", "C", "C", "C", "C", "C", "C", "C", "C", "C", "C", "C", "C", "C", "C", "C", "C", "C", "C", "C", "C", "C", "C", "C", "C", "C", "C", "C", "C", "C", "C", "C", "C", "C", "C", "C", "C", "C", "C", "C", "C", "C", "C", "C", "C", "C", "C", "C", "C", "C", "C", "C", "C", "C", "C", "C", "C", "C", "C", "C", "C", "C", "C", "C", "C", "C", "C", "C", "C", "C", "C", "C", "C", "C", "C", "C", "C", "C", "C", "C", "C", "C", "C", "C", "F", "F", "F", "F", "F", "F", "F", "Tl", "Tl", "Tl", "Tl", "Tl", "Tl", "Tl", "Tl", "Tl", "Tl", "Tl", "Tl"], "cartesian_positions_angstrom": [[-1.577, 0.934, -16.207], [-2.206, 4.203, -16.191], [-4.096, -1.246, -16.217], [-4.731, 2.031, -16.212], [-2.004, 2.535, -13.252], [-3.89, -2.898, -13.256], [-4.548, 0.369, -13.273], [-1.384, -0.721, -13.258], [-1.259, 5.09, -9.831], [-3.772, 0.73, -9.834], [-5.032, -1.455, -9.832], [-5.043, 2.909, -9.834], [-2.526, 2.9, -9.828], [-1.25, 0.729, -9.835], [-2.528, -1.451, -9.833], [-3.777, 0.727, -8.472], [-1.26, 5.087, -8.469], [-5.037, -1.454, -8.47], [-1.261, 0.726, -8.472], [-2.517, 2.908, -8.465], [-5.036, 2.907, -8.471], [-2.522, -1.452, -8.471], [-3.779, -0.725, -7.971], [-1.261, -0.727, -7.973], [-3.778, 3.635, -7.972], [-5.035, 1.453, -7.972], [-5.037, -2.908, -7.975], [-2.518, 1.453, -7.972], [-1.258, 3.634, -7.968], [-3.777, -0.727, -6.423], [-5.035, 1.454, -6.425], [-1.258, -0.729, -6.425], [-2.517, 1.452, -6.424], [-3.777, 3.634, -6.424], [-5.036, -2.908, -6.426], [-1.257, 3.634, -6.421], [-5.034, 0.001, -5.908], [-1.259, 2.18, -5.91], [-2.516, -0.001, -5.911], [-5.034, -4.362, -5.911], [-3.775, 2.18, -5.912], [-3.777, -2.181, -5.91], [-2.517, 4.359, -5.91], [-5.036, -0.0, -4.367], [-1.259, 2.18, -4.368], [-0.0, 0.0, -4.369], [-2.518, -0.0, -4.369], [-3.777, -2.182, -4.368], [-3.777, 2.18, -4.37], [-2.519, 4.36, -4.368], [-5.035, -1.455, -3.855], [-1.259, 5.088, -3.856], [-3.776, 0.726, -3.856], [-5.035, 2.906, -3.856], [-1.258, 0.726, -3.856], [-2.518, 2.906, -3.856], [-2.518, -1.454, -3.856], [-5.036, -1.454, -2.313], [-1.259, 5.088, -2.313], [-3.777, 0.727, -2.313], [-5.036, 2.907, -2.313], [-1.259, 0.727, -2.313], [-2.518, 2.907, -2.313], [-2.518, -1.454, -2.313], [-3.777, -0.727, -1.799], [-5.036, 1.454, -1.799], [-2.518, 1.454, -1.799], [-3.777, 3.634, -1.799], [-5.036, -2.907, -1.799], [-1.259, 3.634, -1.799], [-1.259, -0.727, -1.799], [-3.777, -0.727, -0.257], [-5.036, 1.454, -0.257], [-2.518, 1.454, -0.257], [-3.777, 3.634, -0.257], [-5.036, -2.907, -0.257], [-1.259, 3.634, -0.257], [-1.259, -0.727, -0.257], [-2.518, 0.0, 0.257], [-3.777, 2.18, 0.257], [-1.259, 2.18, 0.257], [-2.518, 4.361, 0.257], [-3.777, -2.18, 0.257], [-5.036, 0.0, 0.257], [-1.259, 6.541, 0.257], [-2.518, 0.0, 1.799], [-3.777, 2.18, 1.799], [-1.259, 2.18, 1.799], [-2.518, 4.361, 1.799], [-3.777, -2.18, 1.799], [-5.036, 0.0, 1.799], [-1.259, 6.541, 1.799], [-1.259, 0.727, 2.313], [-2.518, 2.907, 2.313], [-5.036, -1.454, 2.313], [-1.259, 5.088, 2.313], [-2.518, -1.454, 2.313], [-3.777, 0.727, 2.313], [-5.036, 2.907, 2.313], [-1.259, 0.728, 3.855], [-2.518, 2.909, 3.856], [-5.035, -1.453, 3.855], [-1.259, 5.088, 3.855], [-2.519, -1.454, 3.855], [-3.779, 0.727, 3.855], [-5.036, 2.908, 3.855], [-1.259, -0.727, 4.368], [-5.036, 1.454, 4.371], [-1.258, 3.635, 4.37], [-3.777, 3.634, 4.37], [-3.776, -0.726, 4.37], [-5.035, -2.907, 4.369], [-2.518, 1.454, 4.368], [-1.26, -0.725, 5.91], [-1.26, 3.637, 5.911], [-5.037, 1.455, 5.912], [-2.521, 1.456, 5.91], [-5.037, -2.903, 5.911], [-3.778, 3.635, 5.911], [-3.777, -0.722, 5.912], [-2.519, 4.363, 6.423], [-1.261, 2.183, 6.423], [-3.776, -2.177, 6.421], [-0.001, 0.004, 6.421], [-5.036, 0.001, 6.427], [-3.779, 2.182, 6.427], [-2.517, 0.002, 6.424], [-2.517, 4.363, 7.971], [-0.001, 0.003, 7.969], [-3.778, -2.179, 7.968], [-5.034, 0.002, 7.975], [-2.517, 0.002, 7.972], [-3.773, 2.18, 7.974], [-1.26, 2.181, 7.97], [-2.518, -1.453, 8.47], [-5.036, -1.453, 8.471], [-5.034, 2.907, 8.469], [-1.258, 5.09, 8.47], [-2.515, 2.91, 8.474], [-1.259, 0.728, 8.474], [-3.775, 0.727, 8.476], [-1.252, 5.077, 9.834], [-5.044, -1.441, 9.834], [-1.259, 0.724, 9.837], [-2.513, 2.914, 9.837], [-2.511, -1.449, 9.833], [-5.027, 2.905, 9.831], [-3.786, 0.725, 9.84], [-3.743, 2.937, 13.249], [-0.589, 1.846, 13.256], [-3.113, -0.331, 13.207], [-1.227, 5.114, 13.224], [-2.352, 1.792, 16.156], [-5.498, 2.876, 16.174], [-4.868, -0.394, 16.137], [-2.987, 5.062, 16.14], [-3.198, -0.571, 19.05], [-0.68, 1.616, 19.077], [-3.817, 2.705, 19.079], [-1.307, 4.885, 19.084]]}}, {"contact_face": "(0001)", "contact_strains_percent": [6.9, 6.9], "area_angstrom2": 49.4, "formula": "C162F18Tl24", "electron_barrier_eV": 0.24, "hole_barrier_eV": 5.06, "interface_energy_J_per_m2": -5.36, "k_mesh": [4, 4, 1], "largest_force_eV_per_angstrom": 0.11, "relaxation_settled": true, "thickest_mixed_layer_angstrom": 0.0, "contact_atoms": 24, "contact_atoms_over_3.6_angstrom_from_the_semiconductors": 24, "structure_from_the_learned_potential": {"lattice_angstrom": [[7.553, 0.0, 0.0], [-3.777, 6.541, 0.0], [-2.697, 1.412, 38.166]], "species": ["Tl", "Tl", "Tl", "Tl", "Tl", "Tl", "Tl", "Tl", "F", "F", "F", "F", "F", "F", "F", "F", "F", "C", "C", "C", "C", "C", "C", "C", "C", "C", "C", "C", "C", "C", "C", "C", "C", "C", "C", "C", "C", "C", "C", "C", "C", "C", "C", "C", "C", "C", "C", "C", "C", "C", "C", "C", "C", "C", "C", "C", "C", "C", "C", "C", "C", "C", "C", "C", "C", "C", "C", "C", "C", "C", "C", "C", "C", "C", "C", "C", "C", "C", "C", "C", "C", "C", "C", "C", "C", "C", "C", "C", "C", "C", "C", "C", "C", "C", "C", "C", "C", "C", "C", "C", "C", "C", "C", "C", "C", "C", "C", "C", "C", "C", "C", "C", "C", "C", "C", "C", "C", "C", "C", "C", "C", "C", "C", "C", "C", "C", "C", "C", "C", "C", "C", "C", "C", "C", "C", "C", "C", "C", "C", "C", "C", "C", "C", "C", "C", "C", "C", "C", "C", "C", "C", "C", "C", "C", "C", "C", "C", "C", "C", "C", "C", "C", "C", "C", "C", "C", "C", "C", "C", "C", "C", "C", "C", "C", "C", "C", "C", "C", "C", "F", "F", "F", "F", "F", "F", "F", "F", "F", "Tl", "Tl", "Tl", "Tl", "Tl", "Tl", "Tl", "Tl", "Tl", "Tl", "Tl", "Tl", "Tl", "Tl", "Tl", "Tl"], "cartesian_positions_angstrom": [[2.205, 5.216, -15.24], [4.475, 2.574, -15.231], [-1.177, 5.88, -15.228], [0.364, 1.988, -15.201], [5.797, 0.942, -12.568], [4.268, 4.913, -12.578], [0.082, 4.236, -12.476], [2.414, 1.633, -12.483], [-1.273, 5.098, -9.845], [3.781, 0.715, -9.843], [1.246, 0.729, -9.841], [-0.003, 2.889, -9.84], [2.517, 2.919, -9.843], [5.035, 2.902, -9.854], [1.249, 5.094, -9.844], [6.283, 0.719, -9.834], [3.774, 5.074, -9.835], [5.036, 2.899, -8.466], [3.773, 0.719, -8.462], [-0.003, 2.901, -8.451], [-1.27, 5.083, -8.461], [2.513, 2.902, -8.458], [1.254, 0.723, -8.457], [1.253, 5.084, -8.456], [6.286, 0.714, -8.453], [3.77, 5.078, -8.452], [-1.262, 3.629, -7.964], [-2.528, 5.809, -7.964], [-0.01, 5.805, -7.966], [2.514, 1.447, -7.967], [3.775, 3.621, -7.966], [5.029, 1.444, -7.967], [1.256, 3.628, -7.966], [2.514, 5.803, -7.958], [-0.009, 1.443, -7.963], [2.519, 1.447, -6.419], [5.035, 1.445, -6.421], [-0.005, 5.808, -6.418], [1.257, 3.625, -6.423], [-2.521, 5.81, -6.415], [3.772, 3.625, -6.418], [-1.262, 3.624, -6.418], [2.514, 5.808, -6.417], [-0.003, 1.447, -6.415], [-1.26, 2.172, -5.905], [2.514, -0.007, -5.905], [-0.004, -0.007, -5.905], [5.03, -0.01, -5.904], [5.031, 4.355, -5.906], [3.776, 2.173, -5.906], [1.258, 2.171, -5.906], [-0.003, 4.353, -5.906], [2.515, 4.355, -5.903], [1.258, 2.18, -4.365], [-0.002, -0.006, -4.363], [-1.265, 2.176, -4.365], [1.257, 6.545, -4.36], [2.512, -0.001, -4.365], [3.777, 2.179, -4.367], [2.514, 4.358, -4.365], [-2.52, 4.36, -4.363], [-0.0, 4.355, -4.366], [5.033, 2.906, -3.846], [3.769, 5.082, -3.849], [6.296, 0.724, -3.848], [-0.003, 2.902, -3.852], [-1.256, 5.087, -3.852], [1.254, 0.727, -3.853], [2.518, 2.906, -3.852], [1.257, 5.087, -3.852], [3.771, 0.724, -3.849], [5.036, 2.907, -2.313], [3.777, 5.088, -2.313], [6.294, 0.727, -2.313], [0.0, 2.907, -2.313], [-1.259, 5.088, -2.313], [1.259, 0.727, -2.313], [2.518, 2.907, -2.313], [1.259, 5.088, -2.313], [3.777, 0.727, -2.313], [-1.259, 3.634, -1.799], [-2.518, 5.814, -1.799], [0.0, 1.454, -1.799], [1.259, 3.634, -1.799], [0.0, 5.814, -1.799], [2.518, 1.454, -1.799], [3.777, 3.634, -1.799], [2.518, 5.814, -1.799], [5.036, 1.454, -1.799], [-1.259, 3.634, -0.257], [-2.518, 5.814, -0.257], [0.0, 1.454, -0.257], [1.259, 3.634, -0.257], [0.0, 5.814, -0.257], [2.518, 1.454, -0.257], [3.777, 3.634, -0.257], [2.518, 5.814, -0.257], [5.036, 1.454, -0.257], [0.0, 4.361, 0.257], [-1.259, 6.541, 0.257], [1.259, 2.18, 0.257], [2.518, 4.361, 0.257], [1.259, 6.541, 0.257], [3.777, 2.18, 0.257], [5.036, 4.361, 0.257], [0.0, 0.0, 0.257], [-1.259, 2.18, 0.257], [0.0, 4.361, 1.799], [-1.259, 6.541, 1.799], [1.259, 2.18, 1.799], [2.518, 4.361, 1.799], [1.259, 6.541, 1.799], [3.777, 2.18, 1.799], [5.036, 4.361, 1.799], [0.0, 0.0, 1.799], [-1.259, 2.18, 1.799], [1.259, 5.088, 2.313], [3.777, 0.727, 2.313], [2.518, 2.907, 2.313], [3.777, 5.088, 2.313], [6.294, 0.727, 2.313], [5.036, 2.907, 2.313], [-1.259, 5.088, 2.313], [1.259, 0.727, 2.313], [0.0, 2.907, 2.313], [1.256, 5.086, 3.852], [3.773, 0.721, 3.851], [2.51, 2.902, 3.851], [3.771, 5.084, 3.85], [6.287, 0.723, 3.852], [5.032, 2.908, 3.85], [-1.265, 5.087, 3.85], [1.253, 0.731, 3.85], [-0.002, 2.906, 3.851], [-0.005, 5.809, 4.364], [2.515, 1.448, 4.363], [5.029, 1.454, 4.36], [-1.261, 3.634, 4.361], [3.77, 3.63, 4.36], [2.515, 5.812, 4.36], [-2.524, 5.817, 4.357], [1.255, 3.633, 4.364], [-0.008, 1.452, 4.358], [5.028, 1.45, 5.902], [2.512, 5.812, 5.9], [3.77, 3.63, 5.902], [-0.008, 5.811, 5.906], [2.511, 1.451, 5.904], [-1.268, 3.631, 5.902], [-0.007, 1.45, 5.899], [-2.526, 5.81, 5.9], [1.254, 3.63, 5.907], [2.513, 4.359, 6.415], [5.03, -0.004, 6.413], [5.028, 4.358, 6.419], [-0.007, 4.355, 6.415], [3.769, 2.177, 6.418], [-0.006, -0.003, 6.413], [1.251, 2.175, 6.417], [-1.264, 2.177, 6.413], [2.508, -0.002, 6.414], [5.028, -0.006, 7.956], [2.506, 4.358, 7.96], [-1.267, 2.179, 7.958], [-0.008, 4.358, 7.962], [-0.011, -0.005, 7.959], [3.768, 2.178, 7.961], [1.249, 2.176, 7.963], [-2.527, 4.357, 7.965], [2.508, -0.006, 7.958], [6.284, 0.724, 8.446], [3.765, 5.084, 8.452], [1.25, 5.084, 8.457], [-0.008, 2.904, 8.454], [3.769, 0.721, 8.444], [5.027, 2.903, 8.454], [2.51, 2.905, 8.45], [1.249, 0.72, 8.452], [-1.267, 5.084, 8.453], [3.775, 0.724, 9.83], [6.277, 0.722, 9.832], [3.758, 5.076, 9.84], [-0.009, 2.912, 9.84], [5.02, 2.898, 9.84], [1.246, 5.081, 9.842], [1.254, 0.725, 9.837], [2.53, 2.902, 9.834], [-1.255, 5.079, 9.84], [1.404, 3.474, 12.486], [7.117, 0.24, 12.493], [-2.043, 4.055, 12.496], [3.684, 0.792, 12.668], [3.517, 4.52, 15.207], [5.775, 1.779, 15.234], [0.052, 4.978, 15.223], [1.631, 1.24, 15.257], [-0.244, 0.372, 17.822], [-2.061, 3.831, 17.785], [3.674, 0.531, 17.744], [1.675, 3.646, 17.798], [1.831, 1.583, 20.352], [-0.236, 4.544, 20.373], [5.395, 1.308, 20.4], [3.71, 4.884, 20.41]]}, "structure_relaxed_in_r2scan": {"lattice_angstrom": [[7.553, 0.0, 0.0], [-3.777, 6.541, 0.0], [-2.647, 1.416, 39.076]], "species": ["Tl", "Tl", "Tl", "Tl", "Tl", "Tl", "Tl", "Tl", "F", "F", "F", "F", "F", "F", "F", "F", "F", "C", "C", "C", "C", "C", "C", "C", "C", "C", "C", "C", "C", "C", "C", "C", "C", "C", "C", "C", "C", "C", "C", "C", "C", "C", "C", "C", "C", "C", "C", "C", "C", "C", "C", "C", "C", "C", "C", "C", "C", "C", "C", "C", "C", "C", "C", "C", "C", "C", "C", "C", "C", "C", "C", "C", "C", "C", "C", "C", "C", "C", "C", "C", "C", "C", "C", "C", "C", "C", "C", "C", "C", "C", "C", "C", "C", "C", "C", "C", "C", "C", "C", "C", "C", "C", "C", "C", "C", "C", "C", "C", "C", "C", "C", "C", "C", "C", "C", "C", "C", "C", "C", "C", "C", "C", "C", "C", "C", "C", "C", "C", "C", "C", "C", "C", "C", "C", "C", "C", "C", "C", "C", "C", "C", "C", "C", "C", "C", "C", "C", "C", "C", "C", "C", "C", "C", "C", "C", "C", "C", "C", "C", "C", "C", "C", "C", "C", "C", "C", "C", "C", "C", "C", "C", "C", "C", "C", "C", "C", "C", "C", "C", "F", "F", "F", "F", "F", "F", "F", "F", "F", "Tl", "Tl", "Tl", "Tl", "Tl", "Tl", "Tl", "Tl", "Tl", "Tl", "Tl", "Tl", "Tl", "Tl", "Tl", "Tl"], "cartesian_positions_angstrom": [[2.377, 5.466, -15.865], [4.382, 2.397, -15.855], [-1.269, 5.666, -15.85], [0.499, 2.206, -15.877], [5.726, 0.898, -13.218], [4.308, 4.959, -13.201], [0.044, 4.128, -13.204], [2.414, 1.66, -13.204], [-1.257, 5.087, -9.839], [3.78, 0.727, -9.836], [1.258, 0.725, -9.84], [-0.001, 2.906, -9.839], [2.512, 2.906, -9.838], [5.04, 2.905, -9.837], [1.259, 5.088, -9.836], [6.288, 0.723, -9.84], [3.776, 5.09, -9.836], [5.038, 2.906, -8.474], [3.776, 0.727, -8.473], [-0.002, 2.907, -8.476], [-1.259, 5.088, -8.476], [2.517, 2.907, -8.474], [1.258, 0.727, -8.477], [1.26, 5.086, -8.473], [6.294, 0.727, -8.477], [3.775, 5.086, -8.472], [-1.258, 3.635, -7.971], [-2.519, 5.814, -7.974], [0.0, 5.814, -7.972], [2.516, 1.454, -7.972], [3.777, 3.632, -7.972], [5.035, 1.452, -7.971], [1.257, 3.632, -7.972], [2.518, 5.816, -7.972], [-0.001, 1.453, -7.973], [2.518, 1.453, -6.424], [5.035, 1.452, -6.424], [-0.001, 5.813, -6.425], [1.259, 3.634, -6.424], [-2.519, 5.816, -6.428], [3.778, 3.634, -6.425], [-1.259, 3.634, -6.423], [2.518, 5.814, -6.425], [0.001, 1.455, -6.426], [-1.259, 2.18, -5.911], [2.517, -0.001, -5.912], [-0.001, 0.002, -5.912], [5.035, -0.002, -5.91], [5.035, 4.363, -5.912], [3.777, 2.18, -5.91], [1.259, 2.181, -5.91], [-0.0, 4.36, -5.909], [2.519, 4.36, -5.91], [1.262, 2.179, -4.368], [0.002, -0.001, -4.371], [-1.258, 2.178, -4.369], [1.26, 6.541, -4.368], [2.52, -0.001, -4.37], [3.778, 2.181, -4.368], [2.52, 4.361, -4.368], [-2.517, 4.36, -4.37], [0.001, 4.359, -4.367], [5.038, 2.907, -3.854], [3.779, 5.088, -3.854], [6.296, 0.725, -3.854], [0.001, 2.905, -3.854], [-1.259, 5.087, -3.854], [1.26, 0.725, -3.855], [2.519, 2.907, -3.854], [1.26, 5.087, -3.854], [3.777, 0.727, -3.854], [5.036, 2.907, -2.313], [3.777, 5.088, -2.313], [6.294, 0.727, -2.313], [0.0, 2.907, -2.313], [-1.259, 5.088, -2.313], [1.259, 0.727, -2.313], [2.518, 2.907, -2.313], [1.259, 5.088, -2.313], [3.777, 0.727, -2.313], [-1.259, 3.634, -1.799], [-2.518, 5.814, -1.799], [0.0, 1.454, -1.799], [1.259, 3.634, -1.799], [0.0, 5.814, -1.799], [2.518, 1.454, -1.799], [3.777, 3.634, -1.799], [2.518, 5.814, -1.799], [5.036, 1.454, -1.799], [-1.259, 3.634, -0.257], [-2.518, 5.814, -0.257], [0.0, 1.454, -0.257], [1.259, 3.634, -0.257], [0.0, 5.814, -0.257], [2.518, 1.454, -0.257], [3.777, 3.634, -0.257], [2.518, 5.814, -0.257], [5.036, 1.454, -0.257], [0.0, 4.361, 0.257], [-1.259, 6.541, 0.257], [1.259, 2.18, 0.257], [2.518, 4.361, 0.257], [1.259, 6.541, 0.257], [3.777, 2.18, 0.257], [5.036, 4.361, 0.257], [0.0, 0.0, 0.257], [-1.259, 2.18, 0.257], [0.0, 4.361, 1.799], [-1.259, 6.541, 1.799], [1.259, 2.18, 1.799], [2.518, 4.361, 1.799], [1.259, 6.541, 1.799], [3.777, 2.18, 1.799], [5.036, 4.361, 1.799], [0.0, 0.0, 1.799], [-1.259, 2.18, 1.799], [1.259, 5.088, 2.313], [3.777, 0.727, 2.313], [2.518, 2.907, 2.313], [3.777, 5.088, 2.313], [6.294, 0.727, 2.313], [5.036, 2.907, 2.313], [-1.259, 5.088, 2.313], [1.259, 0.727, 2.313], [0.0, 2.907, 2.313], [1.259, 5.088, 3.854], [3.778, 0.727, 3.854], [2.516, 2.907, 3.854], [3.778, 5.087, 3.854], [6.292, 0.727, 3.854], [5.034, 2.908, 3.854], [-1.259, 5.087, 3.854], [1.258, 0.728, 3.854], [0.0, 2.906, 3.855], [-0.001, 5.815, 4.368], [2.518, 1.454, 4.368], [5.034, 1.456, 4.37], [-1.26, 3.633, 4.367], [3.775, 3.634, 4.369], [2.519, 5.815, 4.367], [-2.518, 5.815, 4.367], [1.258, 3.635, 4.369], [-0.002, 1.453, 4.368], [5.034, 1.453, 5.911], [2.517, 5.815, 5.909], [3.775, 3.635, 5.911], [-0.001, 5.817, 5.91], [2.519, 1.455, 5.909], [-1.258, 3.632, 5.909], [-0.001, 1.455, 5.91], [-2.518, 5.814, 5.909], [1.256, 3.634, 5.911], [2.515, 4.362, 6.424], [5.035, -0.001, 6.426], [5.036, 4.36, 6.423], [-0.002, 4.363, 6.425], [3.777, 2.182, 6.426], [0.0, 0.001, 6.423], [1.259, 2.18, 6.425], [-1.26, 2.18, 6.426], [2.516, 0.001, 6.425], [5.034, -0.0, 7.973], [2.515, 4.36, 7.972], [-1.261, 2.18, 7.974], [-0.0, 4.364, 7.973], [-0.001, 0.001, 7.971], [3.777, 2.182, 7.972], [1.26, 2.181, 7.973], [-2.517, 4.361, 7.971], [2.516, -0.001, 7.972], [6.293, 0.726, 8.475], [3.775, 5.088, 8.47], [1.258, 5.088, 8.479], [-0.001, 2.909, 8.471], [3.775, 0.728, 8.472], [5.035, 2.908, 8.477], [2.518, 2.907, 8.477], [1.258, 0.727, 8.475], [-1.26, 5.088, 8.478], [3.774, 0.724, 9.834], [6.296, 0.729, 9.837], [3.778, 5.088, 9.832], [0.004, 2.907, 9.832], [5.032, 2.908, 9.84], [1.256, 5.085, 9.841], [1.254, 0.725, 9.837], [2.517, 2.911, 9.839], [-1.26, 5.091, 9.84], [1.581, 3.735, 13.169], [7.29, 0.479, 13.159], [-2.163, 3.801, 13.163], [3.53, 0.529, 13.17], [3.631, 4.759, 15.739], [5.53, 1.485, 15.723], [-0.152, 4.768, 15.737], [1.771, 1.478, 15.75], [-0.257, 0.455, 18.162], [-2.135, 3.729, 18.171], [3.553, 0.461, 18.184], [1.628, 3.717, 18.163], [1.807, 1.484, 20.712], [-0.107, 4.692, 20.715], [5.569, 1.423, 20.724], [3.683, 4.76, 20.712]]}}], "notes_on_the_results": {"notes": ["at electron barriers under 0.36 eV the Fermi level is inside r²SCAN's own conduction band, whose electrons may hold the barrier up"]}, "run_times": ["structure search with the learned potential PET-MAD, 3 runs (160 to 204 atoms): 1,084 to 1,387 s each on 16 vCPUs (AMD EPYC, Intel Xeon).", "r²SCAN relaxation in our DFT code, 3 runs (160 to 204 atoms): 160 to 403 s each on 16 vCPUs (AMD EPYC, Intel Xeon).", "r²SCAN single point in our DFT code, 3 runs (160 to 204 atoms): 557 to 1,173 s each on 16 vCPUs (AMD EPYC)."]}